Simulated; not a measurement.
{"formula": "Ba2Cu2CmNbO8", "space_group": "P4/mmm", "property": "magnetic ground state among collinear orders", "method": {"name": "r²SCAN+U (U = 3 eV on Cu)", "program": "dft", "known_error": "It can choose the wrong order, or give one to a crystal that really has none, and on three antiferromagnets of divalent Cu in our tests, r²SCAN with a U made the strongest coupling 1.3 to 1.9 times the measured one."}, "notes": ["The moments are spins alone, and a site's is that within a sphere whose radius is about 0.4 of its atom's shortest bond.", "The values with spin–orbit coupling rest on a further run, with no atom moved and the spins started along c. All the others leave it out.", "Nearly all the compounds of Cm from which the hull is built are copies of like elements' compounds, so a missing competing phase is likelier than usual.", "The ground state's band edges weren't searched for again with spin–orbit coupling, so its gap with that may be too wide. The ground state's two gaps alone don't show whether spin–orbit coupling has inverted the bands.", "In our tests on ten oxides and oxychlorides of divalent Cu, the gap in r²SCAN with a U missed measured ones by 0.4 eV on average, and was from 1.0 too narrow to 0.4 too wide.", "With spin–orbit coupling a gap in r²SCAN+U is usually too narrow, unless the bands are inverted, so it needn't be nearer the real one than the gap without."], "caution": "Some of these results are doubtful; see the notes after them.", "values": {"magnetic_order": "antiferromagnetic", "kind_of_order_is_decided_in_this_method": true, "net_moment_μB_per_formula_unit": 0.0, "site_moments_μB": {"Cu": [0.6, -0.6], "Cm": [6.51, -6.51]}, "with_spin_orbit": {"sizes_of_spin_moments_μB": {"Cu": 0.59, "Cm": 6.33}}, "without_it_on_the_same_k_points": {"sizes_of_spin_moments_μB": {"Cu": 0.6, "Cm": 6.51}}, "list_of_orders": [{"order": "the ground state's order (spins opposed in half of the Cm–Cu pairs at 3.29 Å, all of the Cu–Cu pairs at 3.42 Å, all at 3.97 Å and all at 8.54 Å)", "energy_meV_per_magnetic_atom": -116}, {"order": "spins opposed in half of the Cm–Cu pairs at 3.29 Å, all of the Cu–Cu pairs at 3.42 Å, all at 3.97 Å and none at 8.54 Å", "energy_meV_per_magnetic_atom": -116}, {"order": "spins opposed in half of the Cm–Cu pairs at 3.29 Å, none of the Cu–Cu pairs at 3.42 Å, all at 3.97 Å and none at 8.54 Å", "energy_meV_per_magnetic_atom": -114}, {"order": "Cm opposed to Cu (spins opposed in all of the Cm–Cu pairs at 3.29 Å, none of the Cu–Cu pairs at 3.42 Å, none at 3.97 Å and none at 8.54 Å)", "energy_meV_per_magnetic_atom": -17.9}, {"order": "parallel spins", "energy_meV_per_magnetic_atom": 0}]}, "structure": {"cell": {"a": 3.963, "c": 11.954}, "sites": [["Ba", "2g", 0, 0, 0.3042], ["Cu", "2h", 0.5, 0.5, 0.141], ["Cm", "1a", 0, 0, 0], ["Nb", "1d", 0.5, 0.5, 0.5], ["O", "2e", 0, 0.5, 0.5], ["O", "2h", 0.5, 0.5, 0.3359], ["O", "4i", 0, 0.5, 0.1253]], "relaxed_in": "r²SCAN+U (U = 3 eV on Cu)", "starting_structure": "a guess, made by putting other elements into another crystal's structure, with its cell estimated from like compounds, by learned potentials and a fit to DFT's volumes"}, "ground_state": {"method": "r²SCAN+U", "program": "dft", "energy_above_hull_meV_per_atom": 0}, "notes_on_the_results": {"notes": ["By their coarse meshes of k-points, the list's energies can be several meV off.", "Spins are opposed in half of the Cm–Cu pairs at 3.27 Å and in all of the Cu–Cu pairs at 3.37 Å. The pairs that O bridges at over 140° are Cu–O–Cu at 3.96 Å (169°), all opposed.", "This is the lowest state found from 12 collinear starts. The list's distances and energies, per Cu or Cm atom, are from rougher runs with fewer k-points, on the structure relaxed from parallel spins. With the two compared states relaxed and with the full k-points, this state lies 117 meV per Cu or Cm atom below parallel spins. The list leaves out further states, from −67 up. In the list, the states at −17.9 and 0 are metals.", "The electrons with a U may settle in several states, and this is the lowest that a search found in this cell."]}}